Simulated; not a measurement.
{"formula": "GeO2", "space_group": "P4_2/mnm", "property": "the bulk modulus, at the volume where the RPA's energy is least", "method": {"name": "the RPA on the bulk modulus, starting from the crystal as relaxed in r²SCAN", "program": "VASP 6.6.1; our DFT code", "by_quantity": ["bulk modulus: RPA; Reuss's bound; only a stand-in for this quantity"], "in_general": "Exact exchange plus correlation in the random-phase approximation (RPA), on r²SCAN's orbitals (usually PBEsol's with Na), at five volumes, without vibrations. The ground state's method gives the curve's shape. Against measurements listed by Goldzak et al. (2022) and Levämäki et al. (2014), it missed on average by 2% for seven simple insulators, 4% for ten nonmagnetic transition metals and 7% for five soft metals. r²SCAN missed by 3, 8 and 6%. VASP gives the exchange and correlation energies, or our DFT code for a soft metal, and the other repeats them only in a separate check. Our own scripts choose the cells, combine and extrapolate the runs, and fit the curve.", "caveats": ["The error is judged from the energies' scatter and their changes with the settings, and from the error of the volume, on which a modulus depends steeply. It leaves out the RPA's own error."]}, "notes": ["VASP calculated the energy by the RPA, with exact exchange, on r²SCAN's orbitals, at 7.62, 8.42, 9.31, 10.28 and 11.37 Å³ per atom. The cell's shape changes as it does under a slight pressure in r²SCAN. At each volume, r²SCAN relaxed the atoms.", "The exact exchange has a correction for the frozen outer core of Ge, from separate runs with and without those shells in the valence.", "The error is judged from the energies' scatter and their changes with the settings, and from the error of the volume, on which a modulus depends steeply. It leaves out the RPA's own error. The calculations went as far as 63 k-points, with reduced cutoffs on the finest mesh."], "structure": {"cell": {"a": 4.411, "c": 2.87}, "sites": [["Ge", "2a", 0, 0, 0], ["O", "4f", 0.306, 0.306, 0]], "relaxed_in": "r²SCAN", "starting_structure": "a measured one from the Crystallography Open Database"}, "values": {"bulk_modulus_by_the_RPA_in_GPa": "249 (Reuss's bound; only a stand-in for this quantity)"}, "notes_on_the_results": {"notes": ["Bulk modulus by the RPA: 249 ± 14 GPa, at zero pressure and without vibrations. That is at 9.26 Å³ per atom, where its energy is least.", "From the same cells r²SCAN gives 244 GPa, at its own 9.31 Å³ per atom. The two methods' own moduli differ by no more than the error, so this doesn't settle which is the larger.", "Both methods' values here are for a cell whose shape is free, which is Reuss's bound. This crystal yields unevenly, so in r²SCAN Hill's mean, which a ground state's stiffness gives, is about 3% higher. That difference comes from the definition, and not from the method.", "At those volumes the RPA's energy lies 344, 78, 0, 74 and 228 meV per atom above the lowest of them, and r²SCAN's figures are 358, 80, 0, 61 and 210.", "r²SCAN's curve is scaled and tilted to fit the RPA's energies, which scatter about it by 3.1 meV per atom. The symmetry is kept, so nothing here tests whether the crystal is stable."], "on_the_method": {"uncertainty_of_the_calculation": {"bulk modulus": "14 GPa"}}}, "run_times": {"this_calculation": ["Our DFT code, r²SCAN relaxation in a fixed cell, 7 runs (6 atoms, 648 k-points): from 8 s (1 step) to 18 s (3 steps) on 4 vCPUs, summing to 92 s."]}}